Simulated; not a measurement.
{"formula": "Sr8Bi5Cl", "space_group": "I-4", "property": "Bader charges", "method": {"name": "r²SCAN+rVV10, with Bader's analysis of the density", "program": "our DFT code", "known_error": "In our tests on over 100 crystals, our DFT code's and VASP's mean charges of an element differed by 0.01 e in the median, and by about 0.3 e at most, in perchlorates, where our DFT code's match a calculation with all the electrons."}, "notes": ["A Bader charge is not an oxidation state: in a salt it's usually smaller, and in an alloy it also counts how the atoms share the space.", "Our own script averages the atoms' charges, and gives any maximum of the density on a bond between two like atoms of a non-metal or metalloid to those atoms.", "The values leave out spin–orbit coupling.", "The remaining notes are on the crystal's structure and ground state.", "The ground state's two gaps alone don't show whether spin–orbit coupling has inverted the bands.", "Without spin–orbit coupling, the gap in r²SCAN+rVV10 of a compound of Pb, Bi or Po can be far wider than the real one, as it is in PbTe and Bi₂Te₃.", "With spin–orbit coupling a gap in r²SCAN+rVV10 is usually too narrow, unless the bands are inverted, so it needn't be nearer the real one than the gap without."], "structure": {"cell": {"a": 9.995, "c": 10.17}, "sites": [["Sr", "8g", 0.0674, 0.1803, 0.2976], ["Sr", "8g", 0.0776, 0.3161, 0.9292], ["Bi", "2a", 0, 0, 0], ["Bi", "8g", 0.1299, 0.2498, 0.6152], ["Cl", "2c", 0, 0.5, 0.25]], "relaxed_in": "r²SCAN+rVV10", "starting_structure": "a calculated one from the Alexandria database"}, "values": {"mean_charges_e": {"Sr": 1.37, "Bi": -2.0, "Cl": -0.96}, "mean_basin_volumes_Å3": {"Sr": 22.5, "Bi": 57.9, "Cl": 38.7}}, "ground_state": {"method": "r²SCAN+rVV10", "program": "our DFT code", "energy_above_hull_meV_per_atom": 43, "magnetic_order": "none"}, "run_times": {"this_property": ["Our DFT code, r²SCAN+rVV10 single point with Bader charges (14 atoms, 72 k-points): 61 s on 4 vCPUs (Intel Xeon)."]}}